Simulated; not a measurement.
{"formula": "KGdP4O12", "space_group": "C2/c", "property": "effective masses", "method": {"name": "r²SCAN without spin–orbit coupling or phonons, as the bare bands' conductivity masses, averaged over each edge's carriers at 300 K", "program": "The DFT code and BoltzTraP2 26.3.1", "known_error": "We have no test on magnets or on bands as narrow as its electrons' and holes', whose masses depend strongly on the functional, and whose real carriers often hop as small polarons."}, "notes": ["A carrier's mass is the harmonic mean over directions.", "The distance to the next band is the least at one k-point, among the states within 0.1 eV of the edge.", "A density-of-states mass is that of one band with both spins which would hold as many carriers.", "Spin–orbit coupling on its heavy atoms can change the masses markedly.", "The moments are held in their order, which a real crystal may have lost at 300 K. Another order, even of nearly the same energy, can halve or double a heavy mass.", "Values are capped at 50 mₑ. A heavier mass is only rough, and the interpolation's noise can make it far too light.", "Coordinates of k are in the reciprocal axes of the conventional cell.", "The remaining notes are on the crystal's structure and ground state.", "The gap in r²SCAN is typically 20 to 30% too narrow, by our tests.", "r²SCAN can choose the wrong magnetic order, or give one to a crystal that really has none."], "caution": "Some of these results are doubtful; see the notes after them.", "values": {"electron_mass_mₑ": "over 50", "electron_masses_by_direction_mₑ": {"at 11° from the normal to the ab plane": "over 50", "at 11° from a": "over 50", "along b": "over 50"}, "electron_density_of_states_mass_mₑ": "over 50", "conduction_bottom_at": "zone-boundary point k = (0.5, 0.5, 0)", "distance_to_the_next_conduction_band_of_its_spin_eV": 0.0, "distance_to_the_conduction_bottom_of_the_other_spin_eV": 1.16, "hole_mass_mₑ": 7.8, "hole_masses_by_direction_mₑ": {"at 3° from c": 2.9, "at 3° from the normal to the bc plane": 40, "along b": "over 50"}, "hole_density_of_states_mass_mₑ": 8.9, "effective_density_of_valence_states_at_300_K_per_cm3": 6.7e+20, "valence_top_at": "Γ", "distance_to_the_next_valence_band_of_its_spin_eV": 0.0, "distance_to_the_valence_top_of_the_other_spin_eV": 0.0}, "structure": {"cell": {"a": 7.847, "b": 12.37, "c": 10.522, "beta": 110.78}, "sites": [["K", "4e", 0, 0.1837, 0.25], ["Gd", "4e", 0, 0.8805, 0.25], ["P", "8f", 0.0422, 0.3285, 0.9991], ["P", "8f", 0.2179, 0.4771, 0.4399], ["O", "8f", 0.0588, 0.2429, 0.5983], ["O", "8f", 0.0688, 0.428, 0.9125], ["O", "8f", 0.0948, 0.3722, 0.4293], ["O", "8f", 0.1491, 0.0126, 0.4184], ["O", "8f", 0.2117, 0.2989, 0.1138], ["O", "8f", 0.2196, 0.0264, 0.6771]], "relaxed_in": "r²SCAN", "starting_structure": "a measured one from the Crystallography Open Database"}, "ground_state": {"method": "r²SCAN", "program": "dft", "energy_above_hull_meV_per_atom": 0, "magnetic_order": "ferromagnetic", "kind_of_order_is_decided_in_this_method": false}, "notes_on_the_results": {"notes": ["The conduction band comes within 0.02 eV of its bottom at Γ too.", "Electrons, whose edge lies at the zone-boundary point k = (0.5, 0.5, 0): 1200 mₑ at 11° from the normal to the ab plane, 2600 at 11° from a and 5900 along b, with a harmonic mean of 2100. Their band comes within 0.02 eV of that edge at Γ, where the gap counts as direct. Their density-of-states mass, that of one band with both spins which would hold as many carriers as all their valleys do, is 52 mₑ. Two bands of one spin meet at the edge. The other spin's edge lies about 1.16 eV higher.", "Holes, whose edge lies at Γ: 2.93 mₑ at 3° from c, 40.5 at 3° from the normal to the bc plane and 55 along b, with a harmonic mean of 7.80. Their density-of-states mass, that of one band with both spins which would hold as many carriers as all their valleys do, is 8.92 mₑ. At the edge's own wavevector, the next band of its spin lies 0.19 eV lower. Among the states within 0.1 eV of the edge, that vertical distance falls to zero. The other spin's edge lies at about the same level.", "HSE06 puts the conduction bottom in the other spin, so the electrons' masses may differ from these.", "The conduction bottom is probably gadolinium's empty 4f level, as it chiefly was in 161 of the 162 similar crystals with such heavy electrons whose edges we analysed. The electrons' masses then depend strongly on where that level falls, and in one repeat a second code's was nearly three times as heavy.", "The remaining notes are on the crystal's structure and ground state.", "The magnetic order is undecided, since the lowest states are too close to rank with confidence."]}, "run_times": {"this_property": ["r²SCAN single point with band energies, 8 runs (36 atoms, 100 k-points, spin-polarised): from 38 s (bands at 1 k-point) to 3.5 min (bands at 160 k-points) on 16 vCPUs, summing to 14 min.", "BoltzTraP2, band interpolation and Boltzmann transport (36 atoms, 25 bands, 360 irreducible k-points): 6 s on 4 vCPUs (AMD EPYC).", "Together these used 3.8 vCPU-hours."]}}